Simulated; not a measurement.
{"reaction": "Zr(NH2)4 → Zr(NH2)3 + NH2", "what": "Loss of NH2 from tetraamidozirconium as a radical, in the gas", "ligands": {"NH2": "amido"}, "about": "Each species is calculated as one uncharged molecule in vacuum, in its lowest form found, whatever its form in a real solid, liquid or vapour. Molecules are chosen to fill series, and some have never been made.", "series": ["Loss of NH2 from M(NH2)4 as a radical, in the gas", "Loss of X from Zr(NH2)3X as a radical, in the gas", "Loss of X from ZrX4 as a radical, in the gas", "Loss of NH2 from Zr(NH2)3Z as a radical, in the gas", "Loss of NH2 from Zr(NH2)Z3 as a radical, in the gas", "Loss of NH2 from Zr(NH2)ₙ(NMe2)₄₋ₙ as a radical, in the gas", "Loss of NH2 from Zr(NH2)ₙCl₄₋ₙ as a radical, in the gas", "Loss of NH2 from Zr(NH2)ₙCp₄₋ₙ as a radical, in the gas"], "method": {"program": "The DFT code, in Gaussian basis sets, with all electrons and scalar relativity (X2C).", "structures": "Shapes, conformers and spins were searched with the learned potential OrbMol-v2. The lowest few of each spin were then relaxed in PBE0-D3(BJ), which also gave the harmonic vibrations. That used x2c-TZVPPall on C and H, and the energies' basis on other atoms.", "energies": "Single points on those structures, each with a search for lower electronic states, in x2c-TZVPPall (quadruple zeta from K on) with added diffuse functions, and with no counterpoise correction. Open shells are unrestricted, and so is a singlet where that lowers it. Each species has the spin that is lowest in ωB97M-V, which is the main method. ωB97M(2) is a double hybrid. Its second-order term can fail badly for a partly filled d shell, above all in the first row.", "CCSD(T)": "On restricted Hartree–Fock orbitals, in x2c-TZVPPall, plus MP2's change on going to x2c-QZVPPall with added diffuse functions. Hf to Hg instead have cc-pwCVTZ-PP and cc-pwCVQZ-PP, with core potentials. The valence is correlated, with any shells just under it, and the rest is frozen. It isn't extrapolated to a complete basis.", "thermal_terms": "An ideal gas at 1 bar, of rigid rotors with PBE0-D3(BJ)'s unscaled harmonic vibrations. The entropy of modes under about 100 cm⁻¹ is damped by Grimme's formula. Only one conformer counts, so entropies and free energies of floppy molecules are rough. All the methods share these terms, and the spin–orbit shift.", "charges_and_bond_orders": "Intrinsic charges and spin populations come from the DFT code's own form of intrinsic atomic orbitals, and bond orders are Wiberg–Mayer indices in similar orbitals.", "spin_orbit_coupling": "Its shift is that of self-consistent two-component PBE0, in a triple-zeta basis with spin–orbit core potentials on heavy atoms. A light degenerate radical has its first-order lowering instead, and a free F, Cl or Br atom has its hydride's shift plus that lowering (an atom's from the DFT code's built-in PBE atom)."}, "check_against_measurements": "This reaction counts as unchecked, as the check had too few cases like it. On 30 measured transition metals' bond enthalpies (nearly all to F, Cl or methyl, and none of them to Zr or Hf), ωB97M-V is off by a mean of 18 kJ/mol (4.8%), and passes the marks that were set beforehand.", "check_of_the_search": "Of 139 random reactions that were searched again, with 2.5 times the effort and other random starts, 0 of 263 species and 2 of 32 saddles came out over 4 kJ/mol lower. The largest fall in a barrier was 41 kJ/mol (13%). The reaction enthalpies moved by a mean of 0.1 kJ/mol (0.04%). That leaves out 1 whose repeat hadn't ended.", "products_less_reactants": {"enthalpy_at_298_K_kJ_per_mol": {"ωB97M-V": 416.2, "PBE0-D3(BJ)": 398.9, "r²SCAN-D4": 391.5, "ωB97M(2)": 414.9, "CCSD(T)": 411.1}, "agreement": "The 5 values agree on its sign. They span 25 kJ/mol, or 6% of ωB97M-V's.", "its_parts_kJ_per_mol": {"ωB97M-V electronic energy": 427.8, "spin–orbit shift": 0.0, "PBE0-D3(BJ) zero-point energy": -15.1, "heating to 298 K": 3.6}, "PBE0-D3(BJ)_entropy_at_298_K_J_per_mol_K": 148, "ωB97M-V_Gibbs_energy_at_1_bar_kJ_per_mol": {"298 K": 372, "500 K": 342, "700 K": 313}, "D3(BJ)_dispersion's_part_of_PBE0's_value_kJ_per_mol": 6.6}, "the_broken_bond_in_PBE0-D3(BJ)": {"ligand": "NH2", "distances_Å": {"Zr–N": 2.047}, "bond_order": 1.02, "relaxed_force_constant_N_per_m": 282, "ligand's_intrinsic_charge_e": -0.38, "ligand's_Bader_charge_e": -0.62, "electronic_energy_to_part_the_unrelaxed_fragments_kJ_per_mol": 441, "their_relaxation_afterwards_kJ_per_mol": {"the rest": -29, "the ligand": -2}}, "ceilings_on_the_rate": {"method": "A rough ceiling, as no path was searched: the equilibrium constant, times the rate at which the two products would rejoin if every collision of hard spheres 5 Å across did so, and at most kT/h. A barrier to rejoining, a change of spin or the need to line up makes the real rate lower, perhaps by powers of ten. It's the forward rate alone, in the high-pressure limit, so a small molecule at a reactor's pressure can be far slower, and a surface far faster. The rates aren't checked against measurements, and an error of 10 kJ/mol changes one 8-fold at 300 °C. The methods share their entropies, whose error can be tenfold too, and isn't in the spread.", "200 °C": {"log10_of_the_rate_per_s": {"ωB97M-V": -28.2, "PBE0-D3(BJ)": -26.3, "r²SCAN-D4": -25.5, "ωB97M(2)": -28.1, "CCSD(T)": -27.6}, "spread_across_methods_in_powers_of_ten": 2.7, "in_ωB97M-V": {"set_by": "the products' parting", "ΔH_kJ_per_mol": 415, "log10_of_the_prefactor_of_exp(−ΔH/RT)_per_s": 17.6}}, "300 °C": {"log10_of_the_rate_per_s": {"ωB97M-V": -20.2, "PBE0-D3(BJ)": -18.6, "r²SCAN-D4": -18.0, "ωB97M(2)": -20.1, "CCSD(T)": -19.8}, "spread_across_methods_in_powers_of_ten": 2.3, "in_ωB97M-V": {"set_by": "the products' parting", "ΔH_kJ_per_mol": 414, "log10_of_the_prefactor_of_exp(−ΔH/RT)_per_s": 17.5}}, "400 °C": {"log10_of_the_rate_per_s": {"ωB97M-V": -14.6, "PBE0-D3(BJ)": -13.3, "r²SCAN-D4": -12.7, "ωB97M(2)": -14.5, "CCSD(T)": -14.2}, "spread_across_methods_in_powers_of_ten": 1.9, "in_ωB97M-V": {"set_by": "the products' parting", "ΔH_kJ_per_mol": 412, "log10_of_the_prefactor_of_exp(−ΔH/RT)_per_s": 17.3}}}, "species": [{"species": "Zr(NH2)4", "name": "tetraamidozirconium", "formula": "H8N4Zr", "spin": "singlet", "starts_relaxed": {"by the learned potential": 32, "by DFT, until clearly higher": 3}, "in_PBE0-D3(BJ)": {"bonds_to_the_centre": [{"ligand": "NH2", "count": 4, "distances_Å": {"Zr–N": 2.047}, "bond_order": 1.02, "relaxed_force_constant_N_per_m": 282, "ligand's_intrinsic_charge_e": -0.38}], "angles_degrees": {"N–Zr–N": [109, 110]}, "centre's_charge_e": {"intrinsic": 1.52, "Bader": 2.49}, "dipole_moment_D": 0.01, "highest_filled_level_eV": -6.79, "orbital_gap_eV": 6.34, "zero_point_energy_kJ_per_mol": 255.5, "entropy_at_298_K_J_per_mol_K": 406, "strongest_harmonic_infrared_bands_[cm⁻¹,km/mol]": [[428, 237], [447, 129], [459, 112], [624, 688], [1534, 160]], "atoms_Å": "Zr 0.000 0.000 0.000; N 1.079 1.002 -1.421; H 1.355 0.604 -2.309; H 1.494 1.920 -1.344; N 0.682 -1.927 0.106; H 1.658 -2.187 0.053; H 0.131 -2.773 0.128; N 0.223 0.917 1.817; H -0.277 1.749 2.098; H 0.763 0.590 2.604; N -1.985 0.006 -0.500; H -2.735 -0.161 0.156; H -2.393 0.255 -1.390"}}, {"species": "Zr(NH2)3", "name": "triamidozirconium", "formula": "H6N3Zr", "spin": "doublet", "⟨S²⟩_in_ωB97M-V": 0.752, "starts_relaxed": {"by the learned potential": 32, "by DFT, until clearly higher": 1}, "in_PBE0-D3(BJ)": {"bonds_to_the_centre": [{"ligand": "NH2", "count": 3, "distances_Å": {"Zr–N": 2.034}, "bond_order": 1.09, "relaxed_force_constant_N_per_m": 298, "ligand's_intrinsic_charge_e": -0.36}], "angles_degrees": {"N–Zr–N": [120]}, "centre's_charge_e": {"intrinsic": 1.08, "Bader": 1.91}, "centre's_intrinsic_spin_population": 1.06, "dipole_moment_D": 0.0, "highest_filled_level_eV": -4.02, "orbital_gap_eV": 3.03, "zero_point_energy_kJ_per_mol": 190.0, "entropy_at_298_K_J_per_mol_K": 359, "strongest_harmonic_infrared_bands_[cm⁻¹,km/mol]": [[444, 251], [640, 388], [1540, 113], [3553, 92], [3643, 57]], "atoms_Å": "Zr 0.000 0.000 0.000; N -0.877 -1.306 1.290; H -1.634 -1.097 1.928; H -0.639 -2.282 1.407; N 1.514 -0.624 -1.207; H 2.015 -0.059 -1.880; H 1.903 -1.558 -1.243; N -0.637 1.930 -0.083; H -0.268 2.655 -0.684; H -1.378 2.341 0.471"}}, {"species": "NH2", "name": "aminyl radical", "formula": "H2N", "smiles": "[NH2]", "spin": "doublet", "⟨S²⟩_in_ωB97M-V": 0.753}], "run_times": ["search over shapes, conformers and spins, with the learned potential OrbMol-v2, 3 runs (3 to 13 atoms): 13 to 68 s each on 4 vCPUs (AMD EPYC).", "PBE0-D3(BJ) relaxations and vibrations, in the DFT code, 3 runs (3 to 13 atoms): 11 to 358 s each on 4 vCPUs (AMD EPYC).", "single points in four functionals, with PBE0's charges and bond orders, in the DFT code, 3 runs (3 to 13 atoms): 13 to 164 s each on 4 vCPUs (AMD EPYC).", "PBE0 single points without and with spin–orbit coupling, in the DFT code, 3 runs (3 to 13 atoms): 6 to 57 s each on 4 vCPUs (AMD EPYC).", "CCSD(T) in a triple-zeta basis, and MP2 in a quadruple-zeta one, in the DFT code, 2 runs (10 to 13 atoms): 81 to 162 s each on 16 vCPUs (AMD EPYC).", "CCSD(T) in a triple-zeta basis, and MP2 in a quadruple-zeta one, in the DFT code (3 atoms): 6 s on 4 vCPUs (AMD EPYC).", "PBE0-D3(BJ) single points of the two unrelaxed fragments, in the DFT code (10 atoms): 14 s on 4 vCPUs (AMD EPYC)."]}